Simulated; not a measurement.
{"formula": "LiGaSeS", "space_group": "Cc", "property": "orbital make-up of the electronic states", "method": {"name": "r²SCAN, with Löwdin's projections of the states", "program": "our DFT code", "known_error": "In our tests on 61 crystals, our DFT code and VASP agreed within 0.05 eV on a centre and 1 point on a share nine times in ten, but another choice of orbitals often changes a share by 10 to 60% of itself, and typically moves a centre by 0.1 eV, or by 0.3 for an early metal's d and 0.7 for a metal's p."}, "notes": ["Our DFT code projects the states on free atoms' orbitals, made orthogonal by Löwdin's method, and our own script averages over energy, so counts and shares are approximate.", "A shell's centre is the mean energy of the middle 80% of its filled states, over all its element's atoms, and its marks are the means around their 10% and 90% points. Its count includes its share of the bonds, so a formally empty shell has one too.", "Energies are from the valence-band top, and states are counted down to −17 eV. A shell may have gaps between its marks, so its centre is a mean and needn't be a level. Weight in a distant band can pull a mark far out, and the centre too.", "The shares of the highest filled and the lowest empty state are means over any states that are degenerate with them. Those within 0.3 eV can differ, since a flatter band nearby can outweigh that state.", "These states are calculated without spin–orbit coupling, which would split Se 4p.", "The remaining notes are on the crystal's structure and ground state.", "The gap in r²SCAN is typically 20 to 30% too narrow, by our tests."], "caution": "Some of these results are doubtful; see the notes after them.", "structure": {"cell": {"a": 8.097, "b": 8.101, "c": 6.591, "beta": 126.92}, "sites": [["Li", "4a", 0, 0.1366, 0], ["Ga", "4a", 0.0169, 0.3803, 0.5002], ["Se", "4a", 0.1463, 0.1323, 0.7499], ["S", "4a", 0.1263, 0.3884, 0.2504]], "relaxed_in": "r²SCAN", "starting_structure": "a calculated one, made by putting other elements into a structure from the Materials Project or the Crystallography Open Database and relaxing it with the learned potential PET-OMat"}, "values": {"filled_shells": {"Ga 4s": {"electrons_per_atom": 1.0, "centre_eV": -6.95, "lower_mark_eV": -12.8, "upper_mark_eV": -4.3}, "Ga 4p": {"electrons_per_atom": 1.7, "centre_eV": null, "lower_mark_eV": null, "upper_mark_eV": -1.6}, "Se 4p": {"electrons_per_atom": 4.7, "centre_eV": -1.62, "lower_mark_eV": -4.3, "upper_mark_eV": -0.4}, "S 3p": {"electrons_per_atom": 4.8, "centre_eV": -2.11, "lower_mark_eV": -4.8, "upper_mark_eV": -0.7}}, "shares_within_0.3_eV_of_the_valence_band_top_percent": {"Se 4p": 71, "S 3p": 24, "Ga 4p": 2, "the rest": 2}, "shares_within_0.3_eV_of_the_conduction_band_bottom_percent": {"Ga 4s": 30, "Se 4p": 15, "S 3p": 12, "Ga 4p": 1, "the rest": 43}, "shares_of_the_highest_filled_state_percent": {"Se 4p": 65, "S 3p": 32, "Ga 4p": 1, "the rest": 2}, "shares_of_the_lowest_empty_state_percent": {"Ga 4s": 28, "Se 4p": 12, "S 3p": 9, "the rest": 51}}, "ground_state": {"method": "r²SCAN", "program": "our DFT code", "energy_above_hull_meV_per_atom": 3, "magnetic_order": "none"}, "notes_on_the_results": {"notes": ["Part of Ga 4p lies far down, among the s bands, which pull its lower mark down to −12.1 eV, and can pull its centre too, which comes out at −5.31 eV, so neither is given as a value.", "The rest of the states lies in shells that aren't named, such as most elements' outer s, or in no orbital, as between the atoms. At the conduction-band bottom it is so large that the named shells are a poor description. Most metals' empty p shells aren't projected on, so their neighbours' counts and shares take in part of that weight."]}, "run_times": {"this_property": ["Our DFT code, r²SCAN single point with density of states (8 atoms, 5×5×5 k-mesh, 11×11×11 k-mesh for the density of states): 27 s on 16 vCPUs (AMD EPYC)."]}}